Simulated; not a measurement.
{"subject": "Segregation of Ti in place of Si to the Σ5 (310)[001] symmetric tilt boundary of NiSi2 (fluorite)", "series": ["Guests in place of Si at the Σ5 (310)[001] symmetric tilt boundary of NiSi2 (fluorite), in which the guest changes", "Ti in place of Si at the grain boundaries of NiSi2 (fluorite), in which the boundary changes"], "method": "Plane-wave PAW r²SCAN, at a cutoff of 480 eV, with no spin–orbit coupling, zero-point energy or entropy. The periodic cell has 168 sites and one guest for every 0.92 nm² of the boundary, 10.1 Å from its images. Its size is fixed, and its second boundary, whose atoms are held, is 12.3 Å away. The learned potential PET-MAD proposed forms at the boundary from 91 starts. r²SCAN relaxed 8 of those forms, mostly the likeliest to be lowest. The perfect crystal, in a cell of 96 sites, was searched likewise. Throughout, the perfect crystal included, the guest replaces one Si atom. It may prefer another sort of site, which isn't compared here. A guest beside a vacancy wasn't tried, and a large one may lie lower there. Relaxations ran to 0.015 eV/Å, looser than the program's default, on 4 k-points with a Gaussian smearing of 0.25 eV. Each energy is a single point on 28 k-points, at a smearing of 0.15 eV, with a search for lower electronic states, extrapolated to no smearing. In those the program solves a few k-points and interpolates to the rest, which isn't its default, and the search's trials take a coarser mesh. The other cells' meshes are about as dense. The other methods are such single points on r²SCAN's lowest structures, scaled to their own volume of NiSi2: PBEsol (360 eV, lengths × 1.0007) and RPBE (360 eV, lengths × 1.0174). Neighbours are an element's atoms up to 1.25 times as far as its nearest. A segregation energy is a form's energy less that of the guest's lowest form in the perfect crystal, so a negative one means that the boundary binds it. Whether the guest would dissolve or precipitate isn't tested.", "known_errors": "In our tests on 6 cases in conducting compounds, twice the area moved the lowest segregation energy by 0.03 eV on average (3% of the mean size, and at most 0.05 eV), and the change in the work of separation by 0.02 eV on average (2% of the mean size, and at most 0.03 eV). Harder searches on other potentials found a form over 0.05 eV lower, in the bulk or at the boundary, in 1 of 20 random cases, and on the faces in 1 of 20. The wider cells were of NiAl, RuAl and TiN, the searches were in those, ZrN and TaN, and neither had a silicide or an antisite. ", "lab_check": "Too few measurements could be compared to pass or fail our segregation energies in conducting compounds. Against the only one, a loosely measured free energy in NiAl, r²SCAN bound the guest too strongly, by 438% of the measured size.", "clean_boundary": {"method": "r²SCAN", "crystal": "fluorite", "sigma": 5, "disorientation_deg": 36.87, "energy_J_m2": 0.841, "excess_volume_A": 0.36, "roomiest_hole_radius_A": 2.58, "roomiest_hole_radius_in_the_bulk_A": 2.33, "repeat_in_coincidence_cells": 1, "found_by": "A search of 4,698 trials on interatomic potentials, ranked by the learned PET-MAD, varied the grains' slide, the boundary's number of atoms and its repeat, at the crystal's composition. r²SCAN relaxed the lowest candidates, and this is the lowest of those that ended soundly, or the simplest that ties with it."}, "in_the_perfect_crystal": [{"form": "in place of Si", "r²SCAN": {"site_without_the_guest": {"neighbours": "4 Ni at a mean 2.33 Å and 6 Si at a mean 2.69 Å", "Voronoi_volume_A3": 14.0}, "guest_to_neighbours_A": {"Ni": [2.42, 2.42, 2.42, 2.42], "Si": [2.69, 2.69, 2.69, 2.69, 2.7, 2.7]}, "guest_Voronoi_volume_A3": 14.6, "largest_move_of_the_host_A": 0.09, "guest_Bader_charge_e": 1.42}}], "at_the_boundary": [{"form": "off its site, 0.9 Å from the plane, with one Si site left empty 2.5 Å away", "such_places_per_nm2": 2.18, "r²SCAN": {"site_without_the_guest": {"neighbours": "3 Ni at a mean 2.27 Å and 6 Si at a mean 2.63 Å", "Voronoi_volume_A3": 14.0}, "guest_off_that_site_A": 2.48, "guest_to_neighbours_A": {"Si": [2.44, 2.48, 2.48, 2.52, 2.56, 2.58, 2.64], "Ni": [2.64, 2.68, 2.87, 2.87, 2.92, 3.01]}, "guest_Voronoi_volume_A3": 13.1, "largest_move_of_the_host_A": 0.26, "guest_Bader_charge_e": 1.3, "segregation_energy_eV": -0.72}}, {"form": "off its site, on the plane, with one Si site left empty 2.4 Å away", "such_places_per_nm2": 2.18, "r²SCAN": {"site_without_the_guest": {"neighbours": "3 Ni at a mean 2.33 Å and 6 Si at a mean 2.64 Å", "Voronoi_volume_A3": 14.8}, "guest_off_that_site_A": 2.42, "guest_to_neighbours_A": {"Si": [2.51, 2.57, 2.6, 2.6, 2.77, 2.78, 2.79, 3.04], "Ni": [2.58, 2.76, 2.94, 3.09]}, "guest_Voronoi_volume_A3": 15.2, "largest_move_of_the_host_A": 0.31, "guest_Bader_charge_e": 1.33, "segregation_energy_eV": -0.42}}, {"form": "in place of Si, 2.6 Å from the plane", "such_places_per_nm2": 2.18, "r²SCAN": {"site_without_the_guest": {"neighbours": "4 Ni at a mean 2.42 Å and 6 Si at a mean 2.81 Å", "Voronoi_volume_A3": 16.0}, "guest_to_neighbours_A": {"Ni": [2.45, 2.5, 2.56, 2.59], "Si": [2.67, 2.68, 2.75, 2.78, 2.97, 2.98, 3.33]}, "guest_Voronoi_volume_A3": 16.8, "largest_move_of_the_host_A": 0.18, "guest_Bader_charge_e": 1.45, "segregation_energy_eV": -0.39}}, {"form": "in place of Si, 2.6 Å from the plane", "such_places_per_nm2": 2.18, "r²SCAN": {"site_without_the_guest": {"neighbours": "4 Ni at a mean 2.40 Å and 6 Si at a mean 2.82 Å", "Voronoi_volume_A3": 15.8}, "guest_to_neighbours_A": {"Ni": [2.42, 2.43, 2.54, 2.57], "Si": [2.68, 2.7, 2.76, 2.76, 2.94, 3.01]}, "guest_Voronoi_volume_A3": 16.5, "largest_move_of_the_host_A": 0.32, "guest_Bader_charge_e": 1.45, "segregation_energy_eV": -0.39}}, {"form": "in place of Si, 1.2 Å from the plane", "such_places_per_nm2": 2.18, "r²SCAN": {"site_without_the_guest": {"neighbours": "3 Ni at a mean 2.33 Å and 6 Si at a mean 2.72 Å", "Voronoi_volume_A3": 16.0}, "guest_off_that_site_A": 0.43, "guest_to_neighbours_A": {"Ni": [2.46, 2.56, 2.69, 2.98], "Si": [2.57, 2.63, 2.69, 2.72, 2.74, 2.87, 2.99]}, "guest_Voronoi_volume_A3": 16.5, "largest_move_of_the_host_A": 0.33, "guest_Bader_charge_e": 1.41, "segregation_energy_eV": -0.32}}, {"form": "off its site, on the plane, with one Si site (the roomiest) left empty 2.6 Å away", "such_places_per_nm2": 2.18, "r²SCAN": {"site_without_the_guest": {"neighbours": "1 Ni at a mean 2.19 Å and 4 Si at a mean 2.41 Å", "Voronoi_volume_A3": 16.1}, "guest_off_that_site_A": 2.61, "guest_to_neighbours_A": {"Si": [2.5, 2.53, 2.57, 2.57, 2.73, 2.76, 2.77, 3.03, 3.09], "Ni": [2.62, 2.77, 2.9, 3.22, 3.23]}, "guest_Voronoi_volume_A3": 14.9, "largest_move_of_the_host_A": 0.21, "guest_Bader_charge_e": 1.32, "segregation_energy_eV": -0.17}}, {"form": "in place of Si, 3.6 Å from the plane (the tightest site)", "such_places_per_nm2": 2.18, "r²SCAN": {"site_without_the_guest": {"neighbours": "4 Ni at a mean 2.30 Å and 6 Si at a mean 2.69 Å", "Voronoi_volume_A3": 13.7}, "guest_to_neighbours_A": {"Ni": [2.29, 2.36, 2.39, 2.41], "Si": [2.68, 2.68, 2.71, 2.71, 2.71, 2.71]}, "guest_Voronoi_volume_A3": 14.3, "largest_move_of_the_host_A": 0.09, "guest_Bader_charge_e": 1.43, "segregation_energy_eV": 0.29}}], "lowest_form": {"segregation_energy_eV": {"r²SCAN": -0.72, "PBEsol": -0.75, "RPBE": -0.74}, "agreement": "The methods agree on the sign. In r²SCAN, PBEsol and RPBE the boundary binds the guest. They span 0.03 eV, or 4% of the largest."}, "cohesion": {"method": "The cell is parted at the weakest cut that was found for the clean boundary (others may be as weak) by 13 Å of vacuum, with a dipole correction, and relaxed. The change in the work of separation is the guest's energy on the faces less that in its lowest form at the boundary (Rice and Wang's measure), so a positive one strengthens it and a negative one embrittles it. This is ideal brittle parting, with no plasticity, and it matters only as far as the guest gathers there. r²SCAN relaxed 8 of the potential's forms on the faces.", "lab_check": "Too few measurements could be compared to pass or fail our changes to cohesion in conducting compounds. r²SCAN had the right sign for 0 of 2 guests that mechanical tests find to strengthen NiAl's boundaries, or for 2 of 2 with the guest left where the cut finds it. No other compound was checked.", "doubts": ["Some of these results are doubtful; see the notes after them."], "with_the_guest_in_its_lowest_form_on_or_just_under_either_face": {"form": "in place of Si, 2.1 Å beneath the outermost plane of a face that ends in Si, though open to the vacuum", "r²SCAN": {"site_without_the_guest": {"neighbours": "3 Ni at a mean 2.35 Å and 4 Si at a mean 2.68 Å"}, "guest_off_that_site_A": 0.32, "guest_to_neighbours_A": {"Ni": [2.44, 2.45, 2.64], "Si": [2.65, 2.8, 2.82, 2.84, 2.88]}, "largest_move_of_the_host_A": 0.18, "guest_Bader_charge_e": 1.42, "change_in_work_function_eV": -0.03, "segregation_energy_eV": 0.04}, "change_in_work_of_separation_eV_per_guest": {"r²SCAN": 0.76, "PBEsol": 0.87, "RPBE": 0.91}, "at_this_coverage": {"r²SCAN": {"J_m2": 0.13, "percent_of_the_clean_work": 5.6}}, "agreement": "The methods agree on the sign. In r²SCAN, PBEsol and RPBE it raises the work of separation of the boundary. They span 0.15 eV, or 16% of the largest."}, "with_the_guest_left_where_that_cut_finds_it": "That cut misses the guest, which stays 2.0 Å under a face.", "notes_on_the_results": {"doubts": ["A form that counts on the faces moves three or more of the host's atoms by over 0.6 Å in this narrow cell, so its energy may depend on the coverage. ", "So its faces are metastable, and the value of a guest that disturbs them is unsure by up to about 0.9 eV."]}}, "structure": {"about": "The lowest form at the boundary, relaxed in r²SCAN, in Å, from the guest outwards. The boundary is normal to z.", "cell": [[5.386, 8.516, 0.0], [-5.386, 8.516, 0.0], [0.0, 0.0, 24.56]], "atoms": "Ti 0.00 0.00 0.00; Si -1.54 0.21 -1.89; Si -0.09 2.20 -1.13; Si 1.43 0.85 1.84; Si 1.60 0.48 -1.88; Si -1.55 0.97 1.79; Si -1.46 -1.77 1.18; Si 1.38 -2.07 -0.89; Ni -1.16 -2.15 -1.02; Ni 2.67 -0.21 0.09; Ni -2.85 -0.27 0.04; Ni -0.13 -0.76 2.76; Ni -0.05 2.74 1.01; Ni 0.18 -1.15 -2.77; Si 1.46 2.98 -2.79; Si -1.47 -4.11 0.20; Si -1.44 3.06 -2.82; Si 4.03 0.15 -1.77; Si -3.97 0.42 -1.89; Si 3.97 0.90 1.75; Si 1.44 -4.19 0.27; Si 3.94 -1.72 1.14; Si 1.25 -2.46 3.58; Si 1.44 4.30 0.24; Si -4.10 0.93 1.73; Si 1.24 3.39 2.79; Si 1.26 0.04 4.40; Si -1.38 3.42 2.77; Si -1.27 -2.91 -3.35; Si -4.10 -1.74 1.23; Si -1.22 -0.41 -4.45; Si -1.39 -2.48 3.66; Si -1.43 0.06 4.43; Ni -2.64 1.25 -3.65; Si -1.49 4.44 0.18; Si 1.44 -0.39 -4.46; Ni 2.81 1.27 -3.64; Ni 2.64 1.73 3.61; Si 1.41 -2.94 -3.52; Ni 2.67 -3.41 2.09; Ni -2.78 1.75 3.60; Ni -2.80 -3.41 2.11; Ni 2.58 -3.93 -1.80; Ni -2.78 -3.89 -1.78; Si -1.26 2.12 -5.29; Ni -0.06 -5.76 1.06; Ni 0.05 3.84 -4.44; Si 1.41 2.13 -5.29; Si 1.26 -5.03 2.80; Si 3.97 0.05 4.42; Si -1.39 -5.08 2.78; Si -3.95 -0.41 -4.52; Si -4.10 0.06 4.43; Si 1.29 2.61 5.30; Si -1.45 2.62 5.30; Si 4.14 -0.40 -4.49; Ni -0.10 -4.18 4.52; Ni -0.07 0.92 6.09; Ni 2.63 -1.62 5.34; Ni 0.09 0.45 -6.18; Ni -2.56 -2.12 -5.25; Ni -0.09 4.30 4.52; Ni -2.75 -1.63 5.36; Si -1.36 -5.47 -2.75; Ni 2.78 -2.12 -5.25; Si 1.37 -5.57 -2.73; Ni 0.05 -4.65 -4.41; Si -0.11 -6.49 -0.99; Ni -1.23 6.40 -1.08; Si 1.21 6.42 -1.11; Si -1.31 5.56 -3.40; Si 1.43 5.53 -3.60; Si -3.99 2.15 -5.28; Si 1.27 -3.31 6.15; Si 1.27 -0.75 6.99; Si 1.25 6.00 3.73; Si -1.41 -3.32 6.20; Si -1.39 -0.75 7.00; Si -1.41 6.03 3.66; Si -1.27 -1.24 -6.99; Si 1.46 -1.24 -6.98; Si -1.26 -3.80 -6.09; Si 1.42 -3.80 -6.07; Si -1.27 4.72 -6.08; Si 1.44 4.72 -6.08; Ni 0.14 7.29 -2.90; Ni -2.63 3.01 -6.93; Si 1.27 -5.88 5.29; Ni 2.77 3.00 -6.93; Si -1.44 -5.89 5.30; Si -1.27 1.32 -7.86; Si 3.99 -0.75 7.00; Si -3.92 -1.24 -6.98; Si 1.25 1.78 7.80; Si 1.43 1.31 -7.87; Si -1.44 1.80 7.77; Si -4.12 -0.74 7.00; Si 1.27 5.18 6.19; Si 4.10 -1.23 -6.98; Si -1.42 5.19 6.19; Ni -0.05 7.72 2.77; Ni -0.03 -2.45 7.86; Ni 2.59 3.50 7.01; Ni 0.10 -2.94 -7.76; Ni -2.80 3.51 7.00; Si -1.25 -6.37 -5.29; Si 3.95 1.79 7.78; Si -3.95 1.32 -7.88; Si 4.11 1.32 -7.88; Si -4.13 1.79 7.80; Ni 2.62 0.13 8.64; Ni -2.77 0.13 8.64; Ni -2.61 -0.35 -8.69; Ni 2.77 -0.35 -8.69; Si -1.24 3.88 -8.56; Si 1.40 3.86 -8.61; Ni 0.10 5.59 -7.75; Si -1.41 -4.14 8.68; Ni -0.07 -7.59 6.09; Ni -0.15 2.60 9.40; Si -1.39 -1.54 9.54; Si 1.39 -1.64 9.53; Ni 0.08 2.16 -9.54; Si -1.24 -2.06 -9.48; Si -1.42 4.37 8.68; Si -1.24 -4.64 -8.57; Si 1.41 -2.06 -9.50; Si 1.41 -4.66 -8.61; Si 1.31 -4.18 8.88; Ni -0.04 6.07 7.86; Si 1.31 4.34 8.89; Ni 0.08 -8.04 -6.20; Si -3.99 -1.64 9.53; Si 4.00 -1.54 9.54; Si -3.97 -2.06 -9.50; Si -1.47 0.95 10.40; Si 1.41 1.22 10.48; Si -1.29 0.43 -10.56; Si 1.47 0.43 -10.56; Ni -0.15 -5.92 9.40; Si 3.91 0.95 10.40; Ni -2.61 -3.77 -10.17; Ni 2.78 -3.77 -10.17; Ni -2.56 -3.21 10.49; Si -3.92 0.43 -10.56; Si -3.98 1.22 10.48; Si 0.13 -0.62 11.27; Ni 2.83 -3.21 10.49; Ni 0.07 -1.41 -11.25; Si 4.10 0.43 -10.56; Ni 0.09 -6.36 -9.55; Si -1.25 6.46 -9.48; Si -1.30 3.10 -11.05; Si 1.43 3.08 -11.16; Si -1.25 3.46 11.17; Ni 1.25 3.48 11.19; Si -1.25 -5.06 11.17; Ni 1.25 -5.04 11.19; Si -1.30 -5.42 -11.06; Si -1.43 -2.95 -12.03; Si 1.44 -5.43 -11.17; Si 1.49 -3.09 -12.10; Ni -2.55 1.60 -12.22; Ni 2.83 1.60 -12.22; Ni 0.07 7.11 -11.25; Si -1.43 5.57 -12.03; Si 1.49 5.43 -12.10; Si 0.13 7.89 11.27"}, "run_times": ["relaxations with the learned potential PET-MAD, which propose the guest's sites, 3 runs (96 to 168 atoms): 50 to 757 s each on 16 vCPUs (AMD EPYC).", "r²SCAN relaxation, 14 runs (96 to 168 atoms): 52 to 820 s each on 8 vCPUs (AMD EPYC, AMD EPYC 9755, Intel Xeon).", "r²SCAN single point, with a search for lower electronic states, in the DFT code, 2 runs (96 atoms): 416 to 801 s each on 8 vCPUs (AMD EPYC).", "PBEsol stresses of the perfect crystal, for its lattice, in the DFT code (3 atoms): 6 s on 16 vCPUs (AMD EPYC).", "PBEsol single point, with a search for lower electronic states, in the DFT code, 2 runs (96 atoms): 155 to 209 s each on 8 vCPUs (AMD EPYC, Intel Xeon).", "RPBE stresses of the perfect crystal, for its lattice, in the DFT code (3 atoms): 6 s on 16 vCPUs (AMD EPYC).", "RPBE single point, with a search for lower electronic states, in the DFT code, 2 runs (96 atoms): 210 to 286 s each on 8 vCPUs (AMD EPYC, Intel Xeon).", "r²SCAN single point, with a search for lower electronic states, in the DFT code, 4 runs (168 atoms): 38 to 55 s each on one H100.", "r²SCAN single point, with a search for lower electronic states, in the DFT code, 7 runs (168 atoms): 610 to 1,604 s each on 16 vCPUs (AMD EPYC, Intel Xeon).", "PBEsol single point, with a search for lower electronic states, in the DFT code (168 atoms): 1,310 s on 16 vCPUs (Intel Xeon).", "PBEsol single point, with a search for lower electronic states, in the DFT code, 2 runs (168 atoms): 21 to 25 s each on one H200.", "RPBE single point, with a search for lower electronic states, in the DFT code (168 atoms): 283 s on 16 vCPUs (Intel Xeon).", "RPBE single point, with a search for lower electronic states, in the DFT code, 2 runs (168 atoms): 23 s each on one H200.", "r²SCAN relaxation (168 atoms): 20 s on one H200.", "r²SCAN relaxation, 11 runs (168 atoms): 243 to 937 s each on 16 vCPUs (AMD EPYC, Intel Xeon).", "r²SCAN single point, with a search for lower electronic states, in the DFT code (168 atoms): 51 s on one H200.", "r²SCAN relaxation, 4 runs (168 atoms): 13 to 18 s each on one H100.", "PBEsol single point, with a search for lower electronic states, in the DFT code, 2 runs (168 atoms): 26 s each on one H100.", "RPBE single point, with a search for lower electronic states, in the DFT code, 2 runs (168 atoms): 30 to 31 s each on one H100."]}